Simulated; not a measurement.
{"formula": "Si3N4", "space_group": "P6_3/m", "property": "point defect", "of": {"defect": "Gd on Si's site"}, "method": {"name": "DD-RSH-CAM supercell at one k-point, with the atoms relaxed from where r²SCAN left them after a search in PBEsol, and corrected for its size, with r²SCAN's changes of energy in a larger supercell of 168 atoms, with the 4f electrons of Gd held in the core, as many as Gd³⁺ has", "program": "VASP 6.6.1, with our DFT code for the band gap and the permittivities, and pydefect 0.10.1 for the correction", "known_error": "This sort of defect wasn't checked systematically, but donors' levels deeper than 0.1 eV were 0.4 eV from measured ones on average, and anion vacancies' 0.2 eV; any level at which the 4f shell of Gd gains or loses an electron is missing, and so is any charge that needs one; those tests had no larger supercell and no relaxation in the hybrid. This method failed a later check on impurities of many sorts, though it would have passed without the cases in Ge. It missed 6 of 24 measured levels, and we allowed at most a fifth. With each missed one put at a band edge, it was off by 19% of the gap on average, and a guess of mid-gap by 28%. That leaves out 82 more, which it hadn't settled or hadn't been run for. Of the 17 in hosts other than Ge it missed 3, and was off by 14%, against that guess's 25%."}, "notes": ["The 4f electrons of Gd are held in the core, so any band edge, level or trapping that they would bring is left out.", "The remaining notes are on the crystal's structure and ground state.", "The gap in r²SCAN is typically 20 to 30% too narrow, by our tests."], "caution": "Some of these results are doubtful; see the notes after them.", "values": {"host_band_gap_eV": 6.92, "stable_charges": null, "transition_levels": [{"charges": "+1/0", "above_valence_band_eV": null, "below_conduction_band_eV": null}, {"charges": "0/-1", "above_valence_band_eV": 1.37, "below_conduction_band_eV": 5.55}]}, "structure": {"cell": {"a": 7.606, "c": 2.906}, "sites": [["Si", "6h", 0.1755, 0.4061, 0.25], ["N", "2c", "1/3", "2/3", 0.25], ["N", "6h", 0.3303, 0.2991, 0.25]], "relaxed_in": "r²SCAN", "starting_structure": "a measured one from the Crystallography Open Database"}, "ground_state": {"method": "r²SCAN", "program": "our DFT code", "energy_above_hull_meV_per_atom": 0, "magnetic_order": "none"}, "notes_on_the_results": {"notes": ["Charges from +3 to −1 were calculated, in a supercell of 84 atoms whose images lie 9.6 Å apart. There, at one mean-value k-point, away from Γ, VASP relaxed 33 defect structures with PBEsol, and then, with r²SCAN, the best at each charge that the defect held. A relaxation stops, often at its first step in the second functional, once it is predicted to gain under 4 meV more in the first or 8 meV in the second, and that gain is counted. One that runs out of steps may have up to 50 meV left. The size correction (after Kumagai and Oba) uses a static permittivity of 7.7.", "VASP then relaxed the perfect cell and five of the defect's structures in DD-RSH-CAM, on the same lattice. The perfect cell's atoms moved by up to 0.01 Å, which gained 0.00 eV, and the defect's structures were given the same moves beforehand. The valence-band top is the perfect cell's highest level, moved by r²SCAN's step from its k-point to the true top. The gap of 6.92 eV is DD-RSH-CAM's by our DFT code on r²SCAN's structure, plus the 0.01 eV by which relaxing widened it at the cell's k-point. DD-RSH-CAM's share of exact exchange falls from 100% at short range to 25% at long range, which is the inverse of the crystal's electronic permittivity, and is half way between at 0.3 Å.", "The study in r²SCAN has these doubts. At a charge of +2 the last hole lies on the host, is repelled by the defect, and is bound by less than the valence-band top moves from r²SCAN to HSE06, so that charge isn't counted. At a charge of +1, but for the move of the valence-band top to HSE06's, holes are bound hardly more deeply than in the perfect crystal, if at all, and may lie on the host. So that charge isn't counted. Whether a charge more positive than 0 is stable isn't known, since that turns on an energy that this method can't give. The hybrid started only from its structures, so a level beside a charge of +1 isn't settled here either.", "A charge of +2 isn't counted, since in r²SCAN the last carrier at +2 lies on the host, and is repelled by the defect.", "With r²SCAN, VASP also relaxed the states that are stable or nearly so in a larger supercell, of 168 atoms whose images lie 13.2 Å apart, and corrected them likewise. That changed their energies by +0.11 eV at +1, +0.05 eV at 0 and −0.09 eV at −1. DD-RSH-CAM wasn't run in that cell, and its energies at those charges are given the same changes. A still larger cell might move a level by up to as much again, either way.", "Not every state passed its checks in the larger supercell: at a charge of +2, a carrier that was held in the first cell didn't stay localised there. So that cell gives no settled energy at a charge of +2. Any figure for that charge is only rough, and takes its change from the nearest states that passed, as +0.11 eV at +2. That leaves the list of stable charges and the level (+2/+1) unsettled.", "As the Fermi level rises through the gap, the defect's charge seems to go from +2 to +1, then 0, then −1. (+2/+1) isn't settled, and came out 0.66 eV above the valence-band top and 6.25 eV below the conduction-band bottom. (+1/0) isn't settled, and came out 1.17 eV above the valence-band top and 5.75 eV below the conduction-band bottom. (0/−1) lies 1.37 eV above the valence-band top and 5.55 eV below the conduction-band bottom.", "At a charge of −1, it has 4 N at 2.11 Å, where Si had 4 N at 1.73 Å. At a charge of 0, with one unpaired electron and 76% of the atoms' spin on one N, it has 4 N at 2.16 to 2.43 Å, where Si had 4 N at 1.73 Å (of which 1 N is now 3.92 Å away), and lies 2.1 Å off the site. At a charge of +1, with two unpaired electrons and 75% of the atoms' spin on one N, it has 4 N at 2.21 to 2.43 Å, where Si had 4 N at 1.73 Å (of which 1 N is now 4.09 Å away), and lies 2.1 Å off the site. At a charge of +2, with three unpaired electrons and 73% of the atoms' spin on two N, it has 4 N at 2.20 to 2.43 Å, where Si had 4 N at 1.73 Å (of which 1 N is now 4.22 Å away), and lies 2.2 Å off the site.", "The defect's own relaxation in DD-RSH-CAM gained 0.11 eV at +3, 0.29 eV at +2, 0.10 eV at +1, 0.05 eV at 0 and 0.05 eV at −1.", "No figures are given for its capture of an electron at a charge of 0, since the runs don't settle how much energy the atoms then give to phonons.", "Each charge's spin was chosen at a k-point that splits degenerate levels, and in PBEsol unless another came close there, so a higher one may be the true one. At a charge of 0, +1 and +2 it has moved so far that it is really an interstitial beside a vacancy. Only the nearest neighbours are listed, so longer bonds may be left out."]}, "run_times": {"this_property": ["Our DFT code, r²SCAN DFPT permittivity and Born charges with their ground state (14 atoms, 72 k-points, further k-points of its own for the field's response): 6 s on 16 vCPUs (Intel Xeon).", "Our DFT code, RPA@r²SCAN dielectric matrix at one q-point with its ground state (14 atoms, 3 k-points, 1,307 empty bands, 150 eV screening cutoff): 10 s on 16 vCPUs (AMD EPYC).", "Our DFT code, DD-RSH-CAM single point (14 atoms, 63 k-points): 14 s on 16 vCPUs (AMD EPYC).", "Our DFT code, DD-RSH-CAM's screened stand-in single point with band energies (14 atoms, 63 k-points, bands at 6 k-points): 41 s on 16 vCPUs (AMD EPYC).", "Our DFT code, r²SCAN single point (14 atoms, 72 k-points): 5 s on 4 vCPUs (AMD EPYC).", "Our DFT code, HSE06 single point with band energies (14 atoms, 63 k-points, bands at 6 k-points): 34 s on 16 vCPUs (AMD EPYC).", "Our DFT code, r²SCAN single point with band energies (14 atoms, 160 k-points, bands at 4 k-points): 6 s on 4 vCPUs (AMD EPYC).", "Our DFT code, r²SCAN DFPT Γ-point phonons, permittivity and Born charges with their ground state (14 atoms, 72 k-points, further k-points of its own for the field's response): 18 s on 16 vCPUs (AMD EPYC).", "pydefect, finite-size charge corrections, 42 runs: 2 to 3 s each on 4 vCPUs, summing to 89 s.", "Its runs, timed or not, include those on the perfect crystal, and the semilocal search for the defect's structures."]}}